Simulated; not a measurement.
{"formula": "KTl2CrBr6", "space_group": "R-3", "property": "relaxed structure and formation energy", "method": {"name": "r²SCAN+U+rVV10 (U = 1 eV on Cr)", "program": "our DFT code", "known_error": "On oxides and halides with a U in our tests, it missed measured formation enthalpies by 0.03 eV per atom and volumes by 2% on average. Its competing phases and elements may have used any of our builds. Put on one zero, their energies agreed within 0.13 meV per atom in nine of ten, but about one magnetic run in fifty ended in another state."}, "notes": ["A learned potential took the relaxation's first steps, and DFT finished it. No distortion of lower symmetry was looked for, except any that an order of spins or orbitals brings, so the crystal may be unstable against one.", "The values with spin–orbit coupling rest on a further run, with no atom moved and the spins started along c. All the others leave it out. In our tests on six compounds, our DFT code and VASP differed by 0.01 eV per atom on average in the coupling's effect on the formation energy.", "The hull is built from a list of measured and predicted phases of these elements, in the same method. Most of those were relaxed by a learned potential and then loosely by DFT, which in a few left the potential's cell as it was.", "The energies of the metals with a U, and of O₂, F₂ and Cl₂, each have a shift that is fitted to measured formation enthalpies.", "The formation energy is relative to bcc K, hcp Tl, Cr's fitted energy and solid Br₂.", "Our list of phases has no other structure of this formula, so none was compared.", "In our tests on five chlorides and bromides, the gap in r²SCAN with a U was up to 1.5 eV too narrow.", "r²SCAN+U+rVV10 can choose the wrong magnetic order, or give one to a crystal that really has none."], "caution": "Some of these results are doubtful; see the notes after them.", "structure": {"cell": {"a": 8.085, "c": 16.987}, "sites": [["K", "3a", 0, 0, 0], ["Tl", "6c", 0, 0, 0.2594], ["Cr", "3b", 0, 0, 0.5], ["Br", "18f", 0.0475, 0.2752, 0.5852]], "relaxed_in": "r²SCAN+U+rVV10 (U = 1 eV on Cr)", "before_relaxation": {"source": "a calculated one from the Alexandria database", "space_group": "R3", "cell": {"a": 7.941, "c": 19.366}, "sites": [["K", "3a", 0, 0, 0], ["Tl", "3a", 0, 0, 0.2148], ["Tl", "3a", 0, 0, 0.7226], ["Cr", "3a", 0, 0, 0.5064], ["Br", "9b", 0.0454, 0.7674, 0.5835], ["Br", "9b", 0.1017, 0.3793, 0.0991]]}}, "values": {"formation_energy_eV_per_atom": -1.151, "energy_above_hull_meV_per_atom": 33, "band_gap_eV": 1.81, "gap_is_direct": false, "least_direct_gap_eV": 1.99, "density_g_per_cm3": 5.07, "volume_Å3_per_atom": 32.05, "magnetic_order": "ferromagnetic", "kind_of_order_is_decided_in_this_method": true, "net_moment_μB_per_formula_unit": 3.0, "formation_energy_with_spin_orbit_eV_per_atom": -1.113, "band_gap_with_spin_orbit_eV": 1.78, "dimensions_of_bonding": 3, "is_polar": false, "nearest_neighbours_Å": {"Cr–Br": 2.52, "K–Br": 3.16, "Tl–Br": 3.34}, "neighbours": {"K": "6 Br at 3.16 Å [KBr₆ octahedron, angles 78 to 102°]", "Tl": "6 Br (3 at 3.34 and 3 at 3.35 Å)", "Cr": "6 Br at 2.52 Å [CrBr₆ octahedron]", "Br": "1 Cr at 2.52 Å, 1 K at 3.16 Å and 2 Tl at 3.34 and 3.35 Å"}, "lowest_mixture_of_other_formulas": [{"formula": "Tl3Cr2Br9", "space_group": "P6_3/m", "share_of_atoms": 0.7, "formation_energy_eV_per_atom": -0.99, "structure_is_by_analogy": true}, {"formula": "KBr", "space_group": "Fm-3m", "share_of_atoms": 0.2, "formation_energy_eV_per_atom": -1.979, "structure_is_from": "the Materials Project"}, {"formula": "TlBr", "space_group": "Pm-3m", "share_of_atoms": 0.1, "formation_energy_eV_per_atom": -0.954, "structure_is_from": "the Materials Project"}], "energy_above_that_mixture_meV_per_atom": 33}, "notes_on_the_results": {"notes": ["The crystal's relaxation moved far from the starting structure.", "The crystal's relaxation began in space group R3 with 10 atoms in the primitive cell, and ended within 0.03 Å of the higher symmetry of space group R-3.", "Through its 6 Br, Tl shares a face with 1 Cr, edges with 3 Tl, and corners with 3 Cr. Through its 6 Br, Cr shares faces with 2 Tl, and corners with 6 Tl. That count leaves out K.", "The spins lie 7.3 Å or more apart and hardly couple, so they would be paramagnetic at all but the lowest temperatures.", "Occupations of the d shells' natural orbitals, out of 1 for each spin, with U = 1 eV on Cr: Cr, majority 0.99 × 3, 0.42 × 2 and minority 0.25 × 2, 0.07 × 3.", "The band gap is indirect, from the zone-boundary point k = (0, 0, 1.5) to the zone-boundary point k = (0, 0.5, 1). Both edges of the gap belong to the majority spin. The least direct gap within one spin lies at the zone-boundary point k = (0, 0, 1.5). Here k is in the reciprocal axes of the conventional cell."]}, "run_times": {"relaxation_and_ground_state": ["The learned potential PET-OMat, first guess at the structure, which DFT may not use (10 atoms): 10 s on 4 vCPUs (AMD EPYC).", "Our DFT code, r²SCAN+U+rVV10 single point, 6 runs (spin-polarised): from 18 s (10 atoms, 3×3×3 k-mesh, light settings) to 36 s (10 atoms, 4×4×4 k-mesh, light settings) on 4 vCPUs (Intel Xeon), summing to 2.6 min.", "Our DFT code, r²SCAN+U+rVV10 single point, 5 runs (spin-polarised, light settings): from 9 s (20 atoms, 32 k-points) to 30 s (40 atoms, 16 k-points) on 16 vCPUs, summing to 75 s.", "Our DFT code, r²SCAN+U+rVV10 relaxation, 8 runs (spin-polarised): from 9 s (10 atoms, 3×3×3 k-mesh, 2 steps) to 2.8 min (40 atoms, 12 k-points, 7 steps) on 16 vCPUs, summing to 8.9 min.", "Our DFT code, r²SCAN+U+rVV10 single point (10 atoms, 3×3×3 k-mesh, light settings): 34 s on 4 vCPUs (Intel Xeon).", "Our DFT code, r²SCAN+U+rVV10 single point with band energies, 2 runs (10 atoms, 256 k-points, spin-polarised): 29 s (bands at 25 k-points) and 30 s (bands at 47 k-points) on 16 vCPUs (Intel Xeon).", "Our DFT code, r²SCAN+U+rVV10 single point with band energies (10 atoms, 3×3×3 k-mesh, bands at 14 k-points, spin-polarised): 48 s on 4 vCPUs (Intel Xeon).", "Our DFT code, r²SCAN+U+rVV10+SOC single point with band energies (10 atoms, 3×3×3 k-mesh, bands at 14 k-points): 7 s on 16 vCPUs (AMD EPYC).", "Together these used 3.3 vCPU-hours."]}}